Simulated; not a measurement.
{"formula": "Ag2HgSnSe2S2", "space_group": "Fmm2", "property": "surface energy and work function", "of": {"face": "(0 1 0)", "termination": "half a plane of Ag2Se2, with HgSnS2 at 2.07 Å beneath it as cut"}, "method": {"name": "r²SCAN+rVV10 on a slab", "program": "dft", "known_error": "In our r²SCAN tests, work functions were 0.2 eV too low on average and up to 0.7 (37 faces of 16 crystals), and five elements' mean surface energies within 21% of measurement; compounds' are untested."}, "notes": ["The surface stress is rough: in our test on one face of a metal, it went from 0.8 to 1.9 N/m with the mesh and the thickness.", "The cut leaves half of one plane on each side, and a face that ends in a whole plane can have very different values.", "The cut breaks 4.1 Ag–S (2.50 Å), 4.1 Ag–Se (2.64 Å) and 4.1 Hg–Se (2.66 Å) bonds per nm², for the two new faces together.", "The slab is bare and stoichiometric. A learned potential (PET-OMat) chose its cut and starting positions, from which r²SCAN+rVV10 relaxed it. A reconstruction may have been missed, and no other thickness was tried.", "The values leave out spin–orbit coupling.", "The remaining notes are on the crystal's structure and ground state.", "r²SCAN+rVV10 puts Cu's and Ag's filled d levels too high, so such a compound's gap is typically 0.6 to 1.1 eV too narrow, and can close."], "caution": "Some of these results are doubtful; see the notes after them.", "structure": {"cell": {"a": 8.166, "b": 8.421, "c": 12.063}, "sites": [["Ag", "8b", 0.25, 0.25, 0], ["Hg", "4a", 0, 0, 0.2337], ["Sn", "4a", 0, 0, 0.734], ["Se", "8c", 0, 0.2415, 0.8607], ["S", "8d", 0.2375, 0, 0.6119]], "relaxed_in": "r²SCAN+rVV10", "starting_structure": "a calculated one from the Open Quantum Materials Database", "slab": {"atoms": 24, "thickness_A": 12.6, "surface_cell": {"a": 7.28, "b": 7.28, "gamma": 111.8}}}, "values": {"surface_energy_J_per_m2": 0.5, "work_function_eV": null, "tensile_surface_stress_averaged_over_directions_N_per_m": 0.2, "outer_atoms_move_out_from_slab_middle_A": {"Se": 0.25, "Ag": -0.98}}, "ground_state": {"method": "r²SCAN+rVV10", "program": "dft", "energy_above_hull_meV_per_atom": 33, "magnetic_order": "none"}, "notes_on_the_results": {"notes": ["The crystal has next to no gap, but the slab has one of 0.91 eV, and its Fermi level is taken at the middle of that. So its levels are unreliable, and aren't given as values.", "Relaxing moves Ag atoms by up to 1.2 Å, so the values are of a face that has rearranged, and may no longer end as it was cut.", "Another cut of this face gives 0.55 J/m², as the mean of its two sides."]}, "run_times": {"this_property": ["The learned potential PET-OMat, first guess at the structure, which DFT may not use (8 atoms): 8 s on 4 vCPUs (Intel Xeon).", "The learned potential PET-OMat, screening and relaxations of candidate slabs, 3 runs (at most 112 atoms): from 50 s (1 face) to 4.9 min (13 faces) on 16 vCPUs (AMD EPYC), summing to 7.1 min.", "r²SCAN+rVV10 relaxation in a fixed cell, 4 runs (cell with vacuum): from 50 s (24 atoms, 25 k-points, 7 steps) to 3.1 min (48 atoms, 20 k-points, 8 steps) on 16 vCPUs (AMD EPYC), summing to 6.5 min.", "r²SCAN+rVV10 single point, 7 runs: from 20 s (8 atoms, 1,024 k-points) to 2.0 min (48 atoms, 40 k-points, cell with vacuum) on 16 vCPUs, summing to 8.4 min.", "r²SCAN+rVV10 single point with band energies, 3 runs (cell with vacuum): from 64 s (24 atoms, 100 k-points, bands at 38 k-points) to 3.9 min (48 atoms, 40 k-points, bands at 17 k-points) on 16 vCPUs (AMD EPYC), summing to 6.5 min.", "Together these used 7.6 vCPU-hours.", "These runs were for 4 cuts of its faces together."]}}